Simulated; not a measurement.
{"formula": "RbMgRhCl6", "space_group": "P312", "property": "electric field gradients and quadrupole couplings", "method": {"name": "r²SCAN+rVV10", "program": "dft", "known_error": "In our tests on 74 crystals, 83 quadrupole couplings of various elements lay typically 10% from the measured ones, and within 25% four times in five, though small ones can be far off."}, "notes": ["The gradients are for atoms at rest. Vzz is the tensor's principal value of largest size. A coupling is the size of eQVzz/h, for the isotope's tabulated quadrupole moment Q (Stone, IAEA, INDC(NDS)-0833, 2021).", "The remaining notes are on the crystal's structure and ground state.", "In our tests on compounds of Rh, Ir, Pd, Pt or Au with oxygen or a halogen, the gap in r²SCAN+rVV10 was typically 30 to 50% narrower than HSE06's, which may itself be too wide."], "values": {"sites": {"Rb": {"Vzz_1e21_V_per_m2": -4.43, "asymmetry": 0.0, "isotope": "87Rb", "quadrupole_coupling_size_MHz": 14.3, "highest_NQR_line_MHz": 7.15}, "Mg": {"Vzz_1e21_V_per_m2": 0.3, "asymmetry": 0.0, "isotope": "25Mg", "quadrupole_coupling_size_MHz": 1.43, "highest_NQR_line_MHz": 0.428}, "Rh": {"Vzz_1e21_V_per_m2": 0.7, "asymmetry": 0.0}, "Cl": {"Vzz_1e21_V_per_m2": 17.4, "asymmetry": 0.5, "Vzz_axis": "towards a neighbouring Rh", "isotope": "35Cl", "quadrupole_coupling_size_MHz": 34.3, "highest_NQR_line_MHz": 17.9}}}, "structure": {"cell": {"a": 6.232, "c": 7.357}, "sites": [["Rb", "1a", 0, 0, 0], ["Mg", "1d", "1/3", "2/3", 0.5], ["Rh", "1f", "2/3", "1/3", 0.5], ["Cl", "6l", 0.3691, 0.0167, 0.3149]], "relaxed_in": "r²SCAN+rVV10", "starting_structure": "a calculated one from the Alexandria database"}, "ground_state": {"method": "r²SCAN+rVV10", "program": "dft", "energy_above_hull_meV_per_atom": 31, "magnetic_order": "none"}, "notes_on_the_results": {"notes": ["By Löwdin's projections, Cl's p orbital along the axis of Vzz holds 1.64 electrons, and the two across it 1.95 each on average. These counts move charge from anions to cations, so they compare only between sites with like neighbours, and to about 0.03 electron. In our tests such counts followed large changes of a gradient, but not always those of about 10%."]}, "run_times": {"this_property": ["r²SCAN+rVV10 single point with electric field gradients (9 atoms, 180 k-points): 23 s on 4 vCPUs (AMD EPYC).", "r²SCAN+rVV10 single point (9 atoms, 180 k-points): 39 s on 4 vCPUs (Intel Xeon).", "Together these used 4.1 vCPU-minutes."]}}